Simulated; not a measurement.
{"formula": "Cr4GaAlC2", "space_group": "P-6m2", "property": "altermagnetism and spin splitting", "method": {"name": "r²SCAN", "program": "dft", "known_error": "Its classing of a given order agreed with a second analysis for all 137 antiferromagnets in our tests, so it is as sure as the calculated order and structure."}, "notes": ["The remaining notes are on the crystal's structure and ground state.", "r²SCAN puts the magnetic metals Cr, Fe and Co too low in energy beside many of their compounds, so one that has been made can seem unstable, most of all where that element is among its competing phases.", "r²SCAN can give a metal moments that are too large, or that the real one lacks, and can choose the wrong order."], "caution": "The crystal's structure or ground state is in some doubt; see the notes after the results.", "values": {"is_altermagnet": false, "largest_spin_moment_within_a_sphere_μB": 1.42, "best_other_order_less_best_altermagnet_meV_per_magnetic_atom": -161}, "structure": {"cell": {"a": 2.867, "c": 12.709}, "sites": [["Cr", "2g", 0, 0, 0.3348], ["Cr", "2h", "1/3", "2/3", 0.1628], ["Ga", "1a", 0, 0, 0], ["Al", "1d", "1/3", "2/3", 0.5], ["C", "2i", "2/3", "1/3", 0.2488]], "relaxed_in": "r²SCAN", "starting_structure": "a calculated one from the Materials Project"}, "ground_state": {"method": "r²SCAN", "program": "dft", "energy_above_hull_meV_per_atom": 1, "magnetic_order": "antiferromagnetic"}, "notes_on_the_results": {"notes": ["In the calculated order, spins are opposed in 2/3 of the Cr1–Cr2 pairs at 2.74 Å and in 2/3 of the Cr1–Cr1 pairs at 2.87 Å. An element's sites are numbered as they come in the structure. The real crystal's pattern can be another.", "It isn't an altermagnet, since a translation takes one spin's atoms to the other's, which makes the two spins' bands the same at every k-point. Of the orders that were searched, the best altermagnet lies 161 meV per Cr higher. That compares the best order of each sort on the structure and k-points of the search's rougher runs, and so leaves out what each gains by relaxing.", "The remaining notes are on the crystal's structure and ground state.", "In its magnetic order, a distortion strains the crystal by up to 0.4% and shifts atoms by up to 0.04 Å, which is averaged out in the structure that is given."]}}